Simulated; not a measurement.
{"formula": "FeV2O4", "space_group": "I4_1/a", "property": "surface energy and band edges", "of": {"face": "(1 1 0)", "termination": "half a plane of Fe, with V2O4 at 1.06 Å beneath it as cut"}, "method": {"name": "r²SCAN+U (U = 2.5 eV on Fe and 1 eV on V) on a slab", "program": "dft", "known_error": "Magnets with a gap are untested, and on ten faces of other crystals ionisation energies were on average 0.8 eV too low in r²SCAN and 0.4 eV off in HSE06, and up to 1.7 and 1.1 too low. No slab in those tests had a U."}, "notes": ["Those differ slightly, which adds to the error of any difference between the runs, and can by itself fail a check.", "The slab was started in the crystal's magnetic order, and no other was tried at the face.", "The band edges are the crystal's own, and leave out the face's states in the gap.", "The moments are sizes, for each element's outermost atoms, however deep those lie. Each is within a sphere whose radius is about 0.4 of its atom's shortest bond, so a change in that bond at the face changes the value by that alone.", "The cut leaves half of one plane on each side, and a face that ends in a whole plane can have very different values.", "The cut breaks 11.1 V–O (2.00 to 2.07 Å) and 5.6 Fe–O (2.01 Å) bonds per nm², for the two new faces together.", "The slab is bare and stoichiometric. A learned potential (PET-OMat) chose its cut and starting positions, from which r²SCAN+U relaxed it, with its middle held. A reconstruction may have been missed.", "The remaining notes are on the crystal's structure and ground state.", "A non-collinear magnetic order, of which none was calculated, may be lower.", "In our tests on oxides, the gap in r²SCAN with a U missed measured ones by 0.5 eV on average, and was about as often too wide as too narrow.", "r²SCAN+U can choose the wrong magnetic order, or give one to a crystal that really has none.", "With a U, an order of the d orbitals can distort a crystal far more than it really does."], "caution": "Some of these results are doubtful; see the notes after them.", "structure": {"origin_choice": 2, "cell": {"a": 5.997, "c": 8.474}, "sites": [["Fe", "4a", 0, 0.25, 0.125], ["V", "8d", 0, 0, 0.5], ["O", "16f", 0.0079, 0.0209, 0.7363]], "relaxed_in": "r²SCAN+U (U = 2.5 eV on Fe and 1 eV on V)", "starting_structure": "a measured one from the Crystallography Open Database", "slab": {"atoms": 140, "thickness_A": 21.2, "surface_cell": {"a": 8.48, "b": 8.47, "gamma": 90.0}}}, "values": {"surface_energy_J_per_m2": 1.37, "ionisation_energy_eV": 4.05, "electron_affinity_eV": 3.0, "gap_at_face_eV": 0.93, "filled_surface_states_above_valence_top_eV": 0.12, "tensile_surface_stress_averaged_over_directions_N_per_m": 0.3, "outer_atoms_move_out_from_slab_middle_A": {"Fe": -0.9}, "moment_within_spheres_of_topmost_atoms_μB": {"Fe": 3.16, "V": 1.48}, "their_moment_within_spheres_in_the_crystal_μB": {"Fe": 3.32, "V": 1.53}}, "ground_state": {"method": "r²SCAN+U", "program": "dft", "energy_above_hull_meV_per_atom": 0, "magnetic_order": "ferrimagnetic"}, "notes_on_the_results": {"notes": ["Relaxing moves Fe atoms by up to 1.2 Å, so the values are of a face that has rearranged, and may no longer end as it was cut.", "A calculation of the band edges in HSE06 failed.", "In the slab's middle, the orbitals that have a U started from the crystal's own filling. Near its faces they went on from a thinner slab's, which had started from that too. The free atoms were slightly shaken. Some or all of the outer Fe and V ions ended in another filling than the crystal's. The outer ions' other fillings weren't searched, and one may lie lower.", "The remaining notes are on the crystal's structure and ground state.", "The crystal's structure is within 0.1 Å of space group Fd-3m.", "The crystal's relaxation began in space group Fd-3m with 14 atoms in the primitive cell, and didn't keep that symmetry.", "The lowest calculated mixture of competing phases rests on the fitted energy of Fe, with which that metal's compounds are usually off by 0.1 eV for each of its atoms, and seldom by over 0.3. Alloys and other metal-rich compounds of Fe are left out in r²SCAN+U, and one of them might lower the mixture."]}, "run_times": {"this_property": ["The learned potential PET-OMat, first guess at the structure, which DFT may not use (14 atoms): 10 s on 4 vCPUs (Intel Xeon).", "The learned potential PET-OMat, screening and relaxations of candidate slabs, 3 runs (at most 96 atoms): from 2.1 min (1 face) to 7.4 min (13 faces) on 16 vCPUs, summing to 14 min.", "r²SCAN+U single point, 2 runs (70 atoms, 16 k-points, spin-polarised, cell with vacuum): 26 min to 1.8 h each on 32 vCPUs.", "r²SCAN+U single point, 11 runs (spin-polarised): from 13 s (14 atoms, 96 k-points) to 10 min (140 atoms, 15 k-points, cell with vacuum) on 16 vCPUs (AMD EPYC), summing to 26 min.", "r²SCAN+U single point (140 atoms, 16 k-points, spin-polarised, cell with vacuum): 7.2 min on 32 vCPUs (AMD EPYC).", "r²SCAN+U single point, out of memory, 3 runs (spin-polarised, cell with vacuum): from 12 s (140 atoms, 9 k-points) to 27 s (70 atoms, 100 k-points) on 32 vCPUs (AMD EPYC), summing to 59 s.", "r²SCAN+U single point, out of memory (70 atoms, 16 k-points, spin-polarised, cell with vacuum): 8 s on 16 vCPUs (AMD EPYC).", "r²SCAN+U relaxation in a fixed cell, 5 runs (spin-polarised): from 86 s (28 atoms, 40 k-points, 6 steps) to 19 min (84 atoms, 4 k-points, cell with vacuum, 19 steps) on 16 vCPUs (AMD EPYC), summing to 28 min.", "r²SCAN+U relaxation in a fixed cell, 2 runs (140 atoms, spin-polarised, cell with vacuum): 15 min (12 k-points, 7 steps) and 16 min (9 k-points, 9 steps) on 32 vCPUs (AMD EPYC).", "r²SCAN+U single point with band energies (140 atoms, 16 k-points, bands at 20 k-points, spin-polarised, cell with vacuum): 12 min on 32 vCPUs (AMD EPYC).", "r²SCAN+U single point with band energies (14 atoms, 48 k-points, bands at 1 k-point, spin-polarised): 17 s on 4 vCPUs (AMD EPYC).", "r²SCAN+U single point with band energies (140 atoms, 15 k-points, bands at 22 k-points, spin-polarised, cell with vacuum): 18 min on 16 vCPUs (AMD EPYC).", "HSE06 single point with band energies (14 atoms, 48 k-points, bands at 5 k-points, spin-polarised): 94 s on 16 vCPUs (AMD EPYC).", "HSE06 single point, with its SCF unconverged, 4 runs (84 atoms, spin-polarised, cell with vacuum): from 17 min (4 k-points) to 23 min (6 k-points) on 32 vCPUs (AMD EPYC), summing to 82 min.", "r²SCAN+U single point, with its SCF unconverged, 3 runs (70 atoms, 16 k-points, spin-polarised, cell with vacuum): 28 to 99 min each on 16 vCPUs (AMD EPYC), summing to 2.8 h.", "r²SCAN+U single point, with its SCF unconverged, 4 runs (spin-polarised, cell with vacuum): from 53 min to 2.7 h (both of those: 140 atoms, 9 k-points) on 32 vCPUs, summing to 7.5 h.", "r²SCAN+U relaxation in a fixed cell (84 atoms, 6 k-points, spin-polarised, cell with vacuum, 13 steps): 2.0 h on 16 vCPUs (AMD EPYC).", "Together these used 482 vCPU-hours.", "These runs were for 6 cuts of its faces together."]}}